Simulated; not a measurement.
{"material": "amorphous Si₀.₉Hf₀.₁O₁.₂₂N₀.₅₂ on GaN", "family": "amorphous insulators on GaN and silicon carbide", "design": {"channel": "GaN", "host": "Si", "guest": "Hf", "share": 0.1, "nitrogen": 0.3}, "what": "one cell of amorphous Si₀.₉Hf₀.₁O₁.₂₂N₀.₅₂", "formula": "Hf4N22O51Si38", "method": "Quenched from the melt with the learned potential PET-MAD, which also gave the vibrations, and relaxed with its cell in r²SCAN (our DFT code). The gap with vibrations is from one snapshot, so its difference from the gap at rest is noisy. A gap is at Γ. It passes over one filled level for every 20 anions, and up to as many empty ones that are spread over fewer than ten atoms. The optical permittivity is from r²SCAN in VASP.", "check_against_measurements": {"summary": "Barriers for holes were compared with 18 photoemission values from three groups, mostly of simple oxides on GaN. A change of insulator within one group's values was 0.63 eV off, against 1.03 eV for predicting no change, but among the metal oxides alone it was hardly better than predicting no change. Barriers for electrons failed the same check (1.6 eV off, no better than no change), and oxynitrides, the interface's own dipole and the other properties are unchecked.", "properties": {"barrier for holes": {"bar": "missed, with an error in a change of 0.63 eV, where 0.5 was allowed and predicting no change gives 1.03", "least_change_taken_as_resolved": "0.65 eV"}}, "failed": {"barrier for electrons": "an error in a change of 1.63 eV, against a bar of 0.50 and 1.60 for predicting no change"}}, "known_limit": "Against 12 measured cases on GaN and SiC, ten of this method's conduction edges were within about 0.8 eV, as often high as low. MgO's was about 3 eV too low, and that of an oxide of Al and Ti 1.5 eV too high. So a change in the barrier for electrons between insulators was no better than predicting none.", "caveats": ["By our own rule, a cell is partly crystallised if its cations' strongest Bragg peak is over half a perfect crystal's. Glassy ones have 0.15 to 0.4 of it, and some lie between.", "The hybrid's gaps of these glasses can miss those of real films by about 2 eV either way. Silica's is 9.9 eV against a measured 8.9 (Afanas'ev and Stesmans, 2000), and MgO's barriers on GaN are 2.3 eV for holes and 0.1 for electrons, against a measured 1.2 and 2.8 (Supardan and colleagues, 2019)."], "quench_ps": 13.8, "partly_crystallised": false, "density_g_cm3": 2.939, "optical_permittivity_zz": 2.633, "gap_ev": {"r2scan": 3.947, "hse06": 4.931, "dielectric_dependent_pbe0": 6.758, "dielectric_dependent_pbe0_with_vibrations": 6.688}, "cations": {"Hf": {"anions_around": 5.75, "median_bond_angstrom": 2.156}, "Si": {"anions_around": 3.974, "median_bond_angstrom": 1.658}}, "largest_force_left_ev_angstrom": 0.061, "structure_from_learned_potential": {"lattice_angstrom": [[11.835, 0.0, 0.0], [0.0, 11.835, 0.0], [0.0, 0.0, 11.835]], "sites_fractional": [["N", 0.8137, 0.0395, 0.8245], ["Hf", 0.3493, 0.8945, 0.2395], ["N", 0.9897, 0.5542, 0.9913], ["N", 0.7059, 0.1583, 0.6388], ["Si", 0.3416, 0.2298, 0.7104], ["O", 0.1633, 0.585, 0.834], ["Si", 0.1996, 0.7686, 0.0378], ["Si", 0.8006, 0.8828, 0.4954], ["Si", 0.573, 0.54, 0.9789], ["O", 0.6518, 0.3881, 0.4454], ["O", 0.523, 0.5944, 0.8572], ["Si", 0.8049, 0.4857, 0.7613], ["O", 0.9524, 0.3307, 0.0849], ["Si", 0.2547, 0.3369, 0.0803], ["O", 0.9852, 0.9621, 0.3196], ["O", 0.9249, 0.9235, 0.5441], ["Si", 0.4081, 0.6986, 0.5601], ["Si", 0.4774, 0.0112, 0.7069], ["N", 0.3851, 0.0602, 0.1741], ["Si", 0.2401, 0.8191, 0.4574], ["N", 0.3097, 0.3444, 0.6199], ["N", 0.5688, 0.3968, 0.9462], ["O", 0.2301, 0.0138, 0.9094], ["O", 0.0612, 0.3951, 0.8842], ["O", 0.728, 0.2768, 0.0504], ["Si", 0.0549, 0.0764, 0.3366], ["O", 0.531, 0.9401, 0.6037], ["N", 0.0743, 0.301, 0.5512], ["Si", 0.6935, 0.3267, 0.9281], ["N", 0.8477, 0.2188, 0.4981], ["O", 0.6205, 0.1766, 0.422], ["Si", 0.8178, 0.2524, 0.6357], ["N", 0.3368, 0.3968, 0.9813], ["O", 0.1032, 0.8123, 0.4506], ["O", 0.4249, 0.284, 0.8034], ["O", 0.936, 0.3927, 0.3747], ["O", 0.0602, 0.6243, 0.1914], ["Si", 0.7543, 0.6135, 0.1331], ["Si", 0.1442, 0.0826, 0.8295], ["N", 0.1494, 0.4255, 0.1111], ["O", 0.5916, 0.2887, 0.2303], ["Si", 0.9825, 0.8712, 0.4261], ["Si", 0.3826, 0.4747, 0.6226], ["N", 0.4683, 0.5923, 0.0574], ["Hf", 0.8671, 0.3524, 0.2256], ["Si", 0.2392, 0.0651, 0.4095], ["Si", 0.6767, 0.2055, 0.1559], ["O", 0.6081, 0.0932, 0.1136], ["O", 0.112, 0.058, 0.4639], ["O", 0.4548, 0.2011, 0.0046], ["N", 0.854, 0.707, 0.1186], ["Si", 0.0396, 0.5406, 0.8583], ["O", 0.2393, 0.3885, 0.4082], ["O", 0.3094, 0.2812, 0.2154], ["Si", 0.6996, 0.105, 0.7787], ["Si", 0.5694, 0.5916, 0.7273], ["O", 0.4435, 0.9755, 0.9814], ["O", 0.3564, 0.5396, 0.7386], ["O", 0.7373, 0.9993, 0.458], ["O", 0.4125, 0.1229, 0.6587], ["Si", 0.4489, 0.3182, 0.9332], ["Si", 0.9681, 0.2812, 0.447], ["O", 0.4911, 0.7712, 0.4708], ["Si", 0.3399, 0.9308, 0.9015], ["Si", 0.2677, 0.1395, 0.1727], ["N", 0.3649, 0.5682, 0.5067], ["N", 0.2108, 0.1862, 0.7526], ["N", 0.517, 0.7075, 0.6608], ["O", 0.0407, 0.161, 0.8863], ["O", 0.9368, 0.5318, 0.7609], ["O", 0.2894, 0.8057, 0.9332], ["Si", 0.4785, 0.0803, 0.0653], ["O", 0.6711, 0.225, 0.8434], ["Si", 0.5731, 0.8136, 0.5749], ["Si", 0.3407, 0.5988, 0.3614], ["N", 0.2418, 0.6337, 0.0582], ["O", 0.2914, 0.7312, 0.3607], ["O", 0.3859, 0.9328, 0.7734], ["O", 0.0002, 0.2004, 0.3352], ["O", 0.7001, 0.5736, 0.0075], ["Si", 0.6508, 0.4164, 0.577], ["N", 0.1825, 0.0818, 0.268], ["Si", 0.5069, 0.6572, 0.1808], ["Hf", 0.074, 0.2938, 0.7377], ["O", 0.2517, 0.5396, 0.276], ["Si", 0.0313, 0.4207, 0.0256], ["N", 0.2885, 0.194, 0.4431], ["Si", 0.9373, 0.0934, 0.7998], ["O", 0.2194, 0.2032, 0.0595], ["O", 0.4618, 0.7883, 0.1914], ["N", 0.5379, 0.4712, 0.6402], ["O", 0.4586, 0.5933, 0.2953], ["Si", 0.3292, 0.3007, 0.3534], ["O", 0.8632, 0.8032, 0.399], ["O", 0.7088, 0.5837, 0.7413], ["Si", 0.2128, 0.3044, 0.5159], ["O", 0.2268, 0.8556, 0.1403], ["O", 0.0476, 0.0115, 0.7585], ["O", 0.2928, 0.774, 0.5766], ["N", 0.923, 0.2233, 0.7253], ["Si", 0.7281, 0.1297, 0.4966], ["O", 0.5797, 0.0378, 0.7919], ["N", 0.3025, 0.9393, 0.4097], ["Hf", 0.3306, 0.5709, 0.9215], ["O", 0.7082, 0.8084, 0.5632], ["O", 0.7896, 0.4097, 0.8739], ["Si", 0.1776, 0.5609, 0.1632], ["O", 0.7848, 0.203, 0.2384], ["O", 0.6416, 0.6576, 0.2002], ["N", 0.7732, 0.3961, 0.6462], ["Si", 0.5824, 0.2946, 0.3661], ["O", 0.4546, 0.3382, 0.3844], ["O", 0.7865, 0.4883, 0.192], ["Si", 0.9809, 0.6728, 0.0827], ["O", 0.0637, 0.7692, 0.0186]]}, "structure_after_r2scan": {"lattice_angstrom": [[11.874, -0.074, -0.283], [-0.074, 11.776, 0.115], [-0.283, 0.115, 11.748]], "sites_fractional": [["N", 0.8176, 0.045, 0.832], ["Hf", 0.356, 0.8883, 0.2425], ["N", 0.9915, 0.5537, 0.9896], ["N", 0.7059, 0.1622, 0.6421], ["Si", 0.3428, 0.2276, 0.7119], ["O", 0.1628, 0.5876, 0.831], ["Si", 0.2037, 0.7647, 0.0339], ["Si", 0.7989, 0.8834, 0.4923], ["Si", 0.5747, 0.5437, 0.982], ["O", 0.6442, 0.3912, 0.45], ["O", 0.5219, 0.5963, 0.8567], ["Si", 0.804, 0.4881, 0.7663], ["O", 0.9503, 0.3287, 0.0826], ["Si", 0.2558, 0.3356, 0.0752], ["O", 0.9753, 0.9616, 0.3115], ["O", 0.9284, 0.9169, 0.5384], ["Si", 0.4065, 0.7, 0.5572], ["Si", 0.4803, 0.0105, 0.7101], ["N", 0.3794, 0.0583, 0.1775], ["Si", 0.2338, 0.8135, 0.4476], ["N", 0.3092, 0.3422, 0.6189], ["N", 0.5699, 0.3993, 0.9509], ["O", 0.2334, 0.0052, 0.9079], ["O", 0.0609, 0.3964, 0.8827], ["O", 0.7264, 0.2781, 0.0609], ["Si", 0.0481, 0.0756, 0.3305], ["O", 0.5328, 0.9433, 0.6068], ["N", 0.0744, 0.2971, 0.5513], ["Si", 0.6933, 0.3298, 0.934], ["N", 0.8436, 0.2238, 0.5008], ["O", 0.6127, 0.1774, 0.4242], ["Si", 0.8181, 0.2575, 0.6384], ["N", 0.3369, 0.3989, 0.9786], ["O", 0.0964, 0.8047, 0.436], ["O", 0.4273, 0.284, 0.8062], ["O", 0.9366, 0.3929, 0.3717], ["O", 0.0724, 0.6203, 0.1905], ["Si", 0.7614, 0.6179, 0.1343], ["Si", 0.1465, 0.079, 0.8294], ["N", 0.1515, 0.4199, 0.1089], ["O", 0.5856, 0.2939, 0.2314], ["Si", 0.9752, 0.867, 0.417], ["Si", 0.3814, 0.4736, 0.6226], ["N", 0.4738, 0.5963, 0.0586], ["Hf", 0.8658, 0.3498, 0.2216], ["Si", 0.2345, 0.062, 0.405], ["Si", 0.67, 0.2075, 0.1658], ["O", 0.6028, 0.0925, 0.1261], ["O", 0.1098, 0.0518, 0.4586], ["O", 0.4528, 0.2024, 0.0103], ["N", 0.8656, 0.7074, 0.1222], ["Si", 0.0404, 0.5433, 0.8574], ["O", 0.2308, 0.3853, 0.4035], ["O", 0.3086, 0.2779, 0.2131], ["Si", 0.7015, 0.109, 0.7845], ["Si", 0.5702, 0.5926, 0.7295], ["O", 0.4447, 0.9745, 0.9871], ["O", 0.3519, 0.54, 0.7348], ["O", 0.7377, 0.0035, 0.4593], ["O", 0.4128, 0.1224, 0.6619], ["Si", 0.4483, 0.3209, 0.9368], ["Si", 0.9645, 0.2797, 0.4468], ["O", 0.4851, 0.7798, 0.4686], ["Si", 0.344, 0.9258, 0.9013], ["Si", 0.2617, 0.1363, 0.1695], ["N", 0.3682, 0.5678, 0.5033], ["N", 0.2134, 0.183, 0.7533], ["N", 0.5184, 0.7088, 0.6588], ["O", 0.0505, 0.1591, 0.8889], ["O", 0.9339, 0.5366, 0.7602], ["O", 0.2936, 0.7985, 0.9294], ["Si", 0.4731, 0.0801, 0.0728], ["O", 0.6728, 0.2275, 0.8492], ["Si", 0.5723, 0.8176, 0.5749], ["Si", 0.3503, 0.5981, 0.3572], ["N", 0.246, 0.6301, 0.0555], ["O", 0.2905, 0.728, 0.3526], ["O", 0.3908, 0.9287, 0.7748], ["O", 0.9911, 0.198, 0.3359], ["O", 0.702, 0.5823, 0.0072], ["Si", 0.6457, 0.4182, 0.5822], ["N", 0.172, 0.085, 0.262], ["Si", 0.5169, 0.6611, 0.1825], ["Hf", 0.0804, 0.2949, 0.7373], ["O", 0.2698, 0.5296, 0.268], ["Si", 0.0303, 0.4178, 0.0235], ["N", 0.284, 0.1914, 0.4419], ["Si", 0.9404, 0.0966, 0.8046], ["O", 0.2191, 0.202, 0.0513], ["O", 0.4712, 0.792, 0.1911], ["N", 0.5358, 0.4706, 0.6456], ["O", 0.4701, 0.6007, 0.2999], ["Si", 0.3218, 0.3007, 0.3522], ["O", 0.8504, 0.8041, 0.3927], ["O", 0.7085, 0.5866, 0.7454], ["Si", 0.2099, 0.3001, 0.5131], ["O", 0.2352, 0.8536, 0.1345], ["O", 0.0434, 0.0116, 0.7599], ["O", 0.288, 0.7676, 0.5702], ["N", 0.9277, 0.2275, 0.7281], ["Si", 0.7252, 0.133, 0.4994], ["O", 0.5838, 0.0379, 0.7978], ["N", 0.2963, 0.936, 0.405], ["Hf", 0.3325, 0.576, 0.9186], ["O", 0.7065, 0.8115, 0.562], ["O", 0.79, 0.4136, 0.8824], ["Si", 0.1849, 0.5546, 0.1589], ["O", 0.7779, 0.2039, 0.2526], ["O", 0.6523, 0.6618, 0.2017], ["N", 0.7711, 0.3989, 0.6516], ["Si", 0.5754, 0.2978, 0.3679], ["O", 0.4485, 0.3393, 0.3834], ["O", 0.7895, 0.4891, 0.191], ["Si", 0.9875, 0.671, 0.0818], ["O", 0.0677, 0.7675, 0.0137]]}, "run_times": ["r²SCAN and HSE06 on the channel's crystal in our DFT code (4 atoms): 11 s on 16 vCPUs (Intel Xeon).", "melt, quench and vibrations of the glass with PET-MAD, 6 runs (115 atoms): 2,999 to 3,177 s each on 4 vCPUs (AMD EPYC).", "r²SCAN relaxation of the glass in our DFT code, 6 runs (115 atoms): 207 to 799 s each on 16 vCPUs (Intel Xeon).", "levels of the glass in our DFT code, once with HSE06 and twice with dielectric-dependent PBE0, 6 runs (115 atoms): 169 to 432 s each on 16 vCPUs (AMD EPYC, Intel Xeon).", "melt and quench of the insulator on the channel with PET-MAD, 10 runs (302 atoms): 1,277 to 2,141 s each on 16 vCPUs (AMD EPYC).", "r²SCAN relaxation of the stack in our DFT code, 10 runs (392 atoms): 553 to 1,207 s each on 16 vCPUs (Intel Xeon)."]}